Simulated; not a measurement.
{"formula": "CrRhO4", "space_group": "P2_1/c", "property": "Bader charges", "method": {"name": "r²SCAN+U (U = 1 eV on Cr), with Bader's analysis of the density", "program": "our DFT code", "known_error": "In our tests on over 100 crystals, our DFT code's and VASP's mean charges of an element differed by 0.01 e in the median, and by about 0.3 e at most, in perchlorates, where our DFT code's match a calculation with all the electrons."}, "notes": ["Sites are numbered by element in the order of the structure's list, and are given only where an element's atoms differ by 0.05 e or more.", "A Bader charge is not an oxidation state: in a salt it's usually smaller, and in an alloy it also counts how the atoms share the space.", "Our own script averages the atoms' charges, and gives any maximum of the density on a bond between two like atoms of a non-metal or metalloid to those atoms.", "Electrons between the atoms, as in an electride, count as an atom's unless the density has a maximum there.", "The remaining notes are on the crystal's structure and ground state.", "r²SCAN+U can choose the wrong magnetic order, or give one to a crystal that really has none."], "caution": "The crystal's structure or ground state is in some doubt; see the notes after the results.", "values": {"mean_charges_e": {"Cr": 2.07, "Rh": 1.73, "O": -0.95}, "charges_of_unlike_sites_e": {"O1": -0.98, "O2": -0.92}, "mean_basin_volumes_Å3": {"Cr": 6.9, "Rh": 10.6, "O": 10.6}}, "structure": {"cell": {"a": 5.373, "b": 4.475, "c": 5.369, "beta": 111.99}, "sites": [["Cr", "2a", 0, 0, 0], ["Rh", "2d", 0.5, 0, 0.5], ["O", "4e", 0.145, 0.1978, 0.343], ["O", "4e", 0.3421, 0.6889, 0.6442]], "relaxed_in": "r²SCAN+U (U = 1 eV on Cr)", "starting_structure": "a calculated one from the Alexandria database"}, "ground_state": {"method": "r²SCAN+U", "program": "our DFT code", "energy_above_hull_meV_per_atom": 0, "magnetic_order": "ferrimagnetic"}, "notes_on_the_results": {"notes": ["The remaining notes are on the crystal's structure and ground state.", "The crystal comes out as a metal with its U, which suits insulators: a U favours moments, and an order of charges or orbitals that would open a gap can be missed.", "The ground state leaves out spin–orbit coupling, which is strong on Rh, and can change or remove the moments, and with them the order and any gap."]}, "run_times": {"this_property": ["Our DFT code, r²SCAN+U single point with Bader charges (12 atoms, 720 k-points, spin-polarised): 75 s on 16 vCPUs (Intel Xeon)."]}}